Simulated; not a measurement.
{"material": "amorphous Ge₂₅Sb₂₄Se₃₃Te₁₈", "family": "selector and phase-change alloys", "design": {"base": "Se", "second": "Ge", "second_percent": 25, "third": "Sb", "third_percent": 24, "fourth": "Te", "fourth_percent": 18}, "nominal_atomic_percent": {"Ge": 25.0, "Sb": 24.0, "Se": 33.0, "Te": 18.0}, "method": "One cell of this glass, which learned potentials quenched from the melt and DFT then relaxed. One cell's values scatter about the glass's. The melts were cooled under a load, which was chosen to bring six trial glasses near their measured densities. So fast a quench leaves more disorder than a real glass has, and the composition may really crystallise or unmix. VASP then calculated the cells in r²SCAN+rVV10 at one k-point, without spin. A cell counts as relaxed if no force is over 0.15 eV/Å. A learned potential proposes how the ions follow a strain or a field, and directions in which it slides are pinned. That can leave one cell's modulus a fifth too high. The moduli are Voigt's averages, an upper bound. Neighbours are counted within 0.4 Å of the sum of their covalent radii but not across four-membered rings, and their means are over the atoms. The mean bond length averages each kind of bond's median. The formation energy is from the elements' crystals and molecules, whose runs had their own cutoff and k-meshes, with no correction. The electrons' responses are plain r²SCAN's. The spectrum is of independent electrons on a finer mesh, with the empty bands raised by HSE06's shift. Tauc's line is fitted where α is 100,000 to 400,000 per cm. The index is at 1550 nm, from that spectrum alone. The index leaves out the defects' absorption, below the Tauc gap or under 0.25 eV in r²SCAN. A nearly gapless cell's index can be a fifth from the others'.", "check_against_measurements": {"summary": "Against measurements on chalcogenide films and glasses, this method's mean error, and its root-mean-square error in a change, were: density 3% low and 4% (32 cases, and 1 with no value); Young's modulus 14% low and 20% (32 cases); index 7% high and 11% (18 cases); dielectric constant κ 4% high and 24% (8 cases, and 2 with no value); Tauc gap 22% low and 29% (27 cases). Over amorphous materials of all sorts, they were 1% high and 2% for 50 bond lengths, and 1% high and 13% for 53 coordination numbers. Between like materials the Tauc gap did no better than predicting no change. There were too few cases to judge dielectric constant κ. No formation energy or thermal conductivity was compared.", "properties": {"density": {"bar": "met", "least_change_taken_as_resolved": "10%"}, "Young's modulus": {"bar": "missed, with an error in a change of 20%, against a bar of 13% and 44% for predicting no change", "least_change_taken_as_resolved": "22%"}, "refractive index": {"bar": "missed, with an error in a change of 11%, against a bar of 3.5% and 22% for predicting no change", "least_change_taken_as_resolved": "13%"}, "mean bond length": {"bar": "missed, with an error in a change of 2.7% among films, against a bar of 2% and 22% for predicting no change", "least_change_taken_as_resolved": "4%"}, "mean coordination number": {"bar": "missed, with an error in a change of 13% (15% among films), against a bar of 10% and 69% for predicting no change", "least_change_taken_as_resolved": "17%"}}, "failed": {"Tauc gap, between like materials": "an error in a change of 29%, against a bar of 9% and 24% for predicting no change"}}, "atoms_in_the_cell": {"Ge": 25, "Sb": 24, "Se": 33, "Te": 18}, "density_g_per_cm3": 5.346, "youngs_modulus_gpa": 27.128, "mean_coordination": 2.78, "mean_bond_length_angstrom": 2.658, "formation_energy_ev_per_atom": -0.072, "static_dielectric_constant": 31.718, "refractive_index": 4.367, "tauc_gap_ev": 0.585, "bulk_modulus_gpa": 20.099, "shear_modulus_gpa": 10.638, "electronic_dielectric_constant": 14.66, "hse06_gap_between_levels_at_gamma_ev": 0.868, "failures": [], "structure_from_the_learned_potential": {"cubic_cell_side_angstrom": 14.361, "positions_angstrom": {"Ge": [[13.954, 13.692, 1.595], [5.132, 1.03, 12.582], [5.675, 10.58, 3.907], [13.273, 4.581, 6.591], [5.469, 3.645, 3.401], [12.497, 0.116, 8.041], [2.718, 5.946, 12.865], [8.892, 11.709, 4.443], [4.338, 1.999, 8.856], [11.292, 2.077, 8.953], [6.336, 11.926, 10.908], [4.165, 8.655, 11.861], [4.806, 7.926, 6.699], [2.089, 5.752, 8.519], [0.545, 2.377, 10.027], [6.704, 8.72, 5.181], [2.901, 4.93, 5.387], [13.357, 6.841, 2.3], [5.304, 6.593, 0.455], [10.88, 10.137, 1.222], [1.244, 7.182, 5.1], [9.464, 10.089, 11.916], [0.426, 5.296, 11.938], [13.169, 12.506, 5.063], [3.027, 8.457, 9.634]], "Sb": [[9.352, 3.796, 2.231], [13.741, 11.001, 8.787], [8.254, 7.62, 11.824], [2.826, 11.866, 0.492], [6.904, 8.788, 1.037], [7.066, 0.483, 3.909], [1.98, 13.955, 6.88], [13.315, 3.133, 1.309], [4.466, 12.553, 8.965], [5.665, 2.858, 0.793], [10.513, 7.492, 0.457], [8.438, 5.274, 8.6], [11.368, 8.053, 6.424], [9.095, 3.459, 12.471], [10.308, 5.583, 10.816], [3.371, 13.844, 4.284], [8.323, 8.151, 8.991], [1.938, 1.497, 13.786], [8.008, 0.769, 9.648], [12.828, 4.168, 9.319], [11.176, 14.244, 2.641], [7.62, 7.064, 3.311], [12.086, 12.413, 12.972], [0.33, 9.174, 12.475]], "Se": [[0.054, 7.403, 10.651], [11.014, 8.299, 8.951], [2.738, 8.898, 6.043], [0.831, 11.589, 6.564], [13.054, 11.056, 0.645], [2.332, 4.127, 10.48], [13.111, 7.092, 14.25], [5.113, 6.404, 12.134], [9.153, 13.987, 5.225], [2.614, 8.369, 13.796], [7.283, 11.972, 2.713], [5.593, 10.437, 12.698], [5.281, 9.141, 8.721], [13.839, 7.034, 6.985], [10.999, 6.668, 2.902], [1.37, 3.802, 6.985], [0.996, 1.518, 1.967], [9.323, 2.21, 7.678], [10.878, 10.665, 3.588], [3.647, 2.705, 4.556], [5.798, 0.179, 7.78], [4.567, 9.648, 2.045], [11.867, 10.227, 11.431], [7.034, 13.858, 12.174], [0.854, 13.25, 13.672], [0.164, 4.935, 2.957], [4.77, 12.019, 5.545], [7.168, 4.947, 0.319], [4.483, 5.571, 7.376], [8.571, 11.447, 10.117], [10.762, 4.269, 14.321], [14.15, 2.208, 12.453], [12.043, 0.608, 0.279]], "Te": [[10.532, 1.205, 11.325], [8.328, 10.208, 6.557], [7.541, 3.168, 4.928], [0.129, 8.899, 3.294], [13.912, 0.793, 5.868], [8.336, 1.185, 1.403], [13.987, 13.55, 9.94], [10.025, 5.588, 6.246], [11.358, 12.242, 7.184], [1.647, 11.914, 3.11], [4.589, 13.994, 0.805], [3.003, 4.259, 0.499], [4.913, 6.208, 3.475], [11.629, 2.527, 3.614], [9.389, 11.787, 14.089], [3.311, 0.165, 10.726], [6.377, 2.958, 10.475], [1.923, 10.807, 10.465]]}}, "structure_relaxed_by_dft": {"cubic_cell_side_angstrom": 14.414, "positions_angstrom": {"Ge": [[14.087, 13.639, 1.57], [5.204, 1.356, 12.34], [5.57, 10.684, 3.843], [13.323, 4.677, 6.549], [5.425, 3.576, 3.417], [12.481, 0.053, 7.901], [2.911, 5.951, 12.891], [8.857, 11.697, 4.449], [4.4, 1.841, 8.647], [11.291, 1.978, 8.928], [6.199, 11.954, 11.129], [4.196, 8.721, 11.911], [4.703, 8.136, 6.746], [2.16, 5.837, 8.543], [0.617, 2.358, 10.104], [6.577, 8.871, 5.202], [2.918, 4.994, 5.333], [13.512, 6.81, 2.145], [5.5, 6.579, 0.464], [10.815, 10.149, 1.218], [1.204, 7.205, 5.128], [9.529, 10.219, 11.946], [0.665, 5.282, 11.938], [13.052, 13.026, 4.547], [2.925, 8.663, 9.737]], "Sb": [[9.2, 3.837, 2.162], [14.245, 11.207, 8.733], [8.419, 7.791, 11.916], [2.943, 11.49, 0.83], [7.582, 8.423, 1.106], [6.997, 0.451, 3.895], [2.004, 0.044, 6.822], [13.281, 3.017, 1.431], [4.28, 12.403, 9.193], [5.451, 2.669, 0.796], [10.247, 7.541, 0.437], [8.634, 5.34, 8.709], [11.406, 8.106, 6.397], [9.269, 3.508, 12.358], [10.648, 5.603, 10.778], [3.327, 13.991, 4.103], [8.442, 8.218, 9.068], [1.844, 1.249, 13.812], [7.99, 0.632, 9.605], [12.85, 4.08, 9.256], [10.962, 14.3, 2.967], [7.694, 7.022, 3.623], [12.162, 12.525, 13.116], [0.194, 8.88, 12.918]], "Se": [[0.175, 7.476, 10.756], [11.067, 8.507, 8.91], [2.573, 8.993, 6.189], [1.397, 11.952, 6.794], [13.05, 11.03, 0.687], [2.488, 4.131, 10.406], [13.555, 6.74, 14.14], [5.217, 6.503, 12.06], [9.016, 13.977, 5.316], [2.701, 8.297, 13.875], [7.32, 11.899, 2.648], [5.664, 10.409, 12.895], [5.191, 9.387, 8.762], [13.836, 7.15, 7.046], [11.156, 6.649, 2.738], [1.356, 3.962, 7.022], [1.018, 1.523, 1.974], [9.261, 2.161, 7.729], [10.937, 10.867, 3.566], [3.643, 2.683, 4.713], [5.88, 14.377, 7.884], [4.399, 9.624, 2.135], [11.879, 10.335, 11.513], [6.892, 13.967, 12.293], [0.799, 13.215, 13.732], [0.086, 4.879, 3.058], [4.827, 12.25, 5.443], [7.034, 4.664, 0.16], [4.545, 5.768, 7.324], [8.419, 11.525, 10.202], [10.746, 4.323, 14.375], [14.216, 2.269, 12.512], [11.989, 0.505, 0.557]], "Te": [[10.592, 1.156, 11.353], [8.328, 10.238, 6.575], [7.516, 3.097, 4.944], [0.223, 8.859, 3.231], [13.942, 1.022, 5.831], [8.219, 1.245, 1.366], [13.867, 13.68, 9.965], [10.097, 5.586, 6.315], [11.613, 12.245, 6.858], [1.525, 11.944, 3.266], [4.547, 13.721, 1.035], [3.036, 4.363, 0.539], [4.977, 6.202, 3.394], [11.459, 2.619, 3.701], [9.377, 11.84, 14.098], [3.258, 0.264, 10.719], [6.403, 2.923, 10.384], [1.977, 11.017, 10.757]]}}, "run_times": ["melt and quench on a learned NEP in LAMMPS, and an anneal on PET-MAD-S 1.6, 6 runs (100 atoms): 891 to 1,167 s each on 4 vCPUs (AMD EPYC).", "r²SCAN+rVV10 relaxation in VASP, 6 runs (100 atoms): 556 to 1,281 s each on 16 vCPUs (AMD EPYC, Intel Xeon).", "r²SCAN response to a field in VASP, with no result, 2 runs: 78 to 6,000 s each on 16 vCPUs (AMD EPYC).", "r²SCAN+rVV10 elastic constants in VASP, 6 runs (100 atoms): 780 to 1,326 s each on 16 vCPUs (AMD EPYC, Intel Xeon).", "HSE06 levels in VASP, 4 runs (100 atoms): 158 to 222 s each on 16 vCPUs (AMD EPYC, Intel Xeon).", "r²SCAN optical spectrum in VASP, 4 runs (100 atoms): 405 to 847 s each on 16 vCPUs (AMD EPYC, Intel Xeon).", "r²SCAN response to a field in VASP, 2 runs (100 atoms): 1,886 to 2,434 s each on 16 vCPUs (AMD EPYC, Intel Xeon).", "r²SCAN+rVV10 force constants in VASP, 2 runs (100 atoms): 466 to 699 s each on 16 vCPUs (AMD EPYC)."]}